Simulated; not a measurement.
{"formula": "Mn2TaTe6", "space_group": "C2/m", "property": "Bader charges", "method": {"name": "r²SCAN+rVV10, with Bader's analysis of the density", "program": "our DFT code", "known_error": "In our tests on over 100 crystals, our DFT code's and VASP's mean charges of an element differed by 0.01 e in the median, and by about 0.3 e at most, in perchlorates, where our DFT code's match a calculation with all the electrons."}, "notes": ["Sites are numbered by element in the order of the structure's list, and are given only where an element's atoms differ by 0.05 e or more.", "A Bader charge is not an oxidation state: in a salt it's usually smaller, and in an alloy it also counts how the atoms share the space.", "Our own script averages the atoms' charges, and gives any maximum of the density on a bond between two like atoms of a non-metal or metalloid to those atoms.", "Electrons between the atoms, as in an electride, count as an atom's unless the density has a maximum there.", "The values leave out spin–orbit coupling.", "The remaining notes are on the crystal's structure and ground state.", "r²SCAN+rVV10 can give a metal moments that are too large, or that the real one lacks, and can choose the wrong order."], "structure": {"cell": {"a": 14.414, "b": 3.827, "c": 9.206, "beta": 105.12}, "sites": [["Mn", "4i", 0.3338, 0, 0.6693], ["Ta", "2a", 0, 0, 0], ["Te", "4i", 0.0259, 0, 0.3076], ["Te", "4i", 0.305, 0, 0.3635], ["Te", "4i", 0.3558, 0, 0.9775]], "relaxed_in": "r²SCAN+rVV10", "starting_structure": "a calculated one from the Open Quantum Materials Database"}, "values": {"mean_charges_e": {"Mn": 0.88, "Ta": 1.42, "Te": -0.53}, "charges_of_unlike_sites_e": {"Te1": -0.56, "Te2": -0.45, "Te3": -0.58}, "mean_basin_volumes_Å3": {"Mn": 12.5, "Ta": 15.7, "Te": 34.1}}, "ground_state": {"method": "r²SCAN+rVV10", "program": "our DFT code", "energy_above_hull_meV_per_atom": 37, "magnetic_order": "ferromagnetic"}, "run_times": {"this_property": ["Our DFT code, r²SCAN+rVV10 single point with Bader charges (9 atoms, 640 k-points, spin-polarised): 70 s on 16 vCPUs (AMD EPYC)."]}}